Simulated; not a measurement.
{"formula": "Ga2TeS2", "space_group": "I4_1md", "property": "point defect", "of": {"defect": "interstitial Te"}, "method": {"name": "HSE06 supercell at one k-point, with the atoms held where r²SCAN+rVV10 left them after a search in PBEsol, and corrected for its size", "program": "VASP 6.6.1, with our DFT code for the band gap and the permittivities, and pydefect 0.10.1 for the correction", "known_error": "This sort of defect wasn't checked systematically, but donors' levels deeper than 0.1 eV were 0.3 eV from measured ones on average, and anion vacancies' 0.5 eV."}, "notes": ["Charges from +4 to −2 were calculated, in a supercell of 50 atoms whose images lie 10.1 Å apart. There, at one mean-value k-point, away from Γ, VASP relaxed 35 defect structures with PBEsol, and then, with r²SCAN+rVV10, the best at each charge that the defect held. A relaxation stops, often at its first step in the second functional, once it is predicted to gain under 4 meV more in the first or 8 meV in the second, and that gain is counted. One that runs out of steps may have up to 50 meV left. The size correction (after Kumagai and Oba) uses a static permittivity of 7.4 to 9.1 by axis.", "Only its likeliest places were calculated, so a lower one may have been missed. Only the nearest neighbours are listed, so longer bonds may be left out.", "The remaining notes are on the crystal's structure and ground state.", "The gap in r²SCAN+rVV10 is typically 20 to 30% too narrow, by our tests.", "With spin–orbit coupling a gap in r²SCAN+rVV10 is usually too narrow, so it needn't be nearer the real one than the gap without."], "caution": "Some of these results are doubtful; see the notes after them.", "values": {"host_band_gap_eV": 3.02, "stable_charges": [2, 0, -2], "further_charges_may_be_stable": true, "transition_levels": [{"charges": "+2/0", "above_valence_band_eV": 0.51, "below_conduction_band_eV": 2.51}, {"charges": "0/-2", "above_valence_band_eV": 2.8, "below_conduction_band_eV": 0.22}]}, "structure": {"cell": {"a": 7.079, "c": 10.117}, "sites": [["Ga", "8b", 0, 0.2222, 0], ["Te", "4a", 0, 0, 0.5883], ["S", "8b", 0, 0.2579, 0.2248]], "relaxed_in": "r²SCAN+rVV10", "starting_structure": "a calculated one from the Materials Project"}, "ground_state": {"method": "r²SCAN+rVV10", "program": "our DFT code", "energy_above_hull_meV_per_atom": 0, "magnetic_order": "none"}, "notes_on_the_results": {"notes": ["VASP then ran HSE06 on six of the defect's structures and on the perfect cell, with the atoms held. Those are the states that were stable in r²SCAN or might become so, and the hybrid hasn't tested any other charge. The valence-band top is the perfect cell's highest level, moved by r²SCAN's step from its k-point to the true top, and the gap of 3.0 eV is HSE06's by our DFT code. These values leave out spin–orbit coupling, which narrows the ground state's gap by 0.12 eV.", "As the Fermi level rises through the gap, the defect's charge goes from +2 to 0, then −2. (+2/0) lies 0.51 eV above the valence-band top and 2.51 eV below the conduction-band bottom. It takes more than one electron at once (negative U), and there the charge +1 lies 0.14 eV higher. (0/−2) lies 2.80 eV above the valence-band top and 0.22 eV below the conduction-band bottom. It takes more than one electron at once, but there the charge −1 lies 0.03 eV higher, so near that a negative U isn't shown.", "Counting from the valence-band top, the study from r²SCAN+rVV10's energies, in the same gap, has (+2/0) at 0.47 eV; (0/−1) at 2.67 eV; (−1/−2) at 2.72 eV.", "At a charge of −2, it has 2 Ga at 2.59 to 2.69 Å, 1 Te at 3.09 Å and 2 S at 3.11 to 3.15 Å, and one Te atom has moved 1.7 Å away from it. At a charge of 0, it has 1 Ga at 2.53 Å and 1 Te at 2.70 Å, and one Te atom has moved 1.3 Å away from it. At a charge of +2, it has 2 S at 2.69 to 3.27 Å and 3 Te at 2.80 to 3.20 Å, and one Te atom has moved 1.2 Å away from it.", "That near the conduction-band bottom, and at so high a charge, (0/−2) may not lie in the gap at all, given the error of the correction for the cell's size.", "HSE06 often makes so wide a gap too narrow, by a few tenths of an eV or, in the widest, by over 2 eV, so levels may lie further from one edge or both than is given, and one just inside the true gap may be missed."]}, "run_times": {"this_property": ["Our DFT code, r²SCAN single point, 2 runs (10 atoms): 7 s (75 k-points) and 13 s (144 k-points) on 4 vCPUs.", "Our DFT code, r²SCAN single point with band energies, 3 runs (10 atoms, 75 k-points): from 12 s (bands at 4 k-points) to 16 s (bands at 43 k-points) on 4 vCPUs, summing to 42 s.", "Our DFT code, HSE06 single point with band energies (10 atoms, 75 k-points, bands at 2 k-points): 81 s on 16 vCPUs (AMD EPYC).", "Our DFT code, r²SCAN DFPT Γ-point phonons, permittivity and Born charges with their ground state (10 atoms, 75 k-points, further k-points of its own for the field's response): 33 s on 16 vCPUs (AMD EPYC).", "pydefect, finite-size charge corrections, 39 runs: 2 to 3 s each on 4 vCPUs, summing to 98 s.", "Its runs, timed or not, include those on the perfect crystal, and the semilocal search for the defect's structures."]}}